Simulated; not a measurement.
{"formula": "Bi2Te3", "space_group": "R-3m", "property": "a dopant's or impurity's charge states, levels and formation energy", "of": {"defect": "interstitial Si"}, "series": ["Guests between the atoms in Bi2Te3 (R-3m)", "Si between the atoms in different crystals"], "results": {"r²SCAN+rVV10": {"method": {"name": "r²SCAN+rVV10 supercell at one k-point, searched from several starting structures in PBEsol, corrected for its size, and set against HSE06's band edges, with the energies of the states that are stable or nearly so from a larger supercell of 95 atoms at four k-points", "program": "VASP 6.6.1 for the supercells and the alignment of the band edges, and our DFT code for the host's permittivities, gap in HSE06 and competing phases, with our own scripts for the search, the relaxations and the size correction", "known_error": "As it's run here, against 10 measured levels of interstitials (all in Si or Ge), this method was 0.08 eV off on average, or 7% of the gap (18% at worst), where guessing mid-gap is 27% off. Any that it didn't find in the gap (2) count as at its edge. That passed our mark. For impurities of all sorts it missed our pass mark in Ge, since it lacked over a fifth of the levels and it often mistook the change from one guest to another: 29 levels were 24% of the gap off on average, and mostly too high. The tests of the method as it's run here weren't blind: the calculation, and our rules for which values count, were refined after results on those cases had been seen, though nothing was fitted to them. Formation energies were checked only for 8 interstitial 3d metals in Si, and were 0.43 eV (16%) from measured ones on average, and mostly too low.", "formation_energies": "They are VASP's, all lowered by 0.08 eV, which is our DFT code's difference from it on single points at a charge of +2, each with its own elements. That is because VASP's PAW files here are lighter."}, "values": {"host_band_gap_in_HSE06_eV": 0.84, "stable_charges": [4, 2, 1, 0], "transition_levels": [{"charges": "+4/+2", "above_valence_band_eV": 0.32, "below_conduction_band_eV": 0.53}, {"charges": "+2/+1", "rests_on": "a hydrogen-like model with r²SCAN's band mass", "above_valence_band_eV": 0.84, "below_conduction_band_eV": 0.0, "kind": "shallow donor"}, {"charges": "+1/0", "rests_on": "a hydrogen-like model with r²SCAN's band mass", "above_valence_band_eV": 0.84, "below_conduction_band_eV": 0.0, "kind": "shallow donor"}], "formation_energy_with_fermi_level_at_valence_band_top_eV": {"+4": -0.1, "+3": 0.39, "+2": 0.53, "+1": 1.37, "0": 2.21}, "formation_energy_with_fermi_level_in_mid_gap_eV": 1.38, "growth_for_these_energies": {"favours_the_defect": "most", "chemical_potentials_from_elements_at_0_K_eV": {"Si": 0.0}, "in_equilibrium_with": ["elemental Si"]}, "capture_of_a_carrier": {"check_of_the_relaxation_energy": {"method": "r²SCAN+rVV10 in VASP, on its own structures, corrected for each cell's size", "in_the_first_supercell_at_one_k_point_eV": 0.21, "in_95_atoms_with_four_k_points_eV": 0.17}, "charge_before": 3, "captures": "hole", "zero_phonon_line_eV": 0.49, "relaxation_energy_eV": 0.21, "mean_phonon_energy_meV": 14, "huang_rhys_factor": 14.9, "classical_barrier_to_nonradiative_capture_eV": 0.09, "emission_peak_if_radiative_eV": 0.28, "emission_width_at_300_K_eV": 0.25}}, "bader_charges": {"method": "Bader's partition of r²SCAN+rVV10's density in our DFT code, on VASP's structures and spins, in units of e. They are usually much smaller than formal charges.", "by_the_cell's_charge": {"+4": {"guest": 0.91, "nearest_neighbours": [{"element": "Te", "count": 4, "mean_charge": -0.41, "in_the_perfect_crystal": -0.42}]}, "+2": {"guest": 0.56, "nearest_neighbours": [{"element": "Bi", "count": 1, "mean_charge": 0.67, "in_the_perfect_crystal": 0.74}, {"element": "Te", "count": 3, "mean_charge": -0.57, "in_the_perfect_crystal": -0.65}]}}}, "second_code": {"method": "Our DFT code repeated the stable states in r²SCAN+rVV10 as single points on VASP's structures and spins, with its own PAW files and its own energies of the elements. It then searched each for a lower electronic state, with the spin free and the atoms held. The structures, the band edges, any change in a larger supercell and any hydrogen-like estimate are taken from the first calculation, so those aren't checked.", "levels_above_valence_band": {"(+4/+2)": {"VASP_eV": 0.32, "dft_eV": 0.32, "difference_as_percent_of_the_gap": 0.0}}, "formation_energy_from_the_elements_in_mid_gap": {"VASP_eV": 1.46, "dft_eV": 1.38, "difference_as_percent": -5.8}, "search_by_charge": {"+4": "It found no state more than 0.05 eV lower.", "+2": "It found no state more than 0.05 eV lower."}}, "g0w0": {"method": "Our DFT code ran G₀W₀ from r²SCAN, without spin–orbit coupling, on the host's own cell, with a k-mesh of 7×7×3, and on the defect's closed shells, with the supercell's 50 sites and one k-point. A closed shell's quasiparticle gives the level with the atoms held, and our own code corrects that for the cell's size, taking its charge as a point. VASP's energy of the relaxation that follows is added where an electron leaves, and subtracted where one arrives. A level that takes several electrons at once is the mean of its steps. These levels weren't converged in the cell's size or checked against measurements, and a d or f level can depend strongly on the functional from which G₀W₀ starts.", "host's_gap_eV": 0.81, "levels": {"(+4/+2)": {"r²SCAN+rVV10's_level_as_percent_of_HSE06's_gap": 37, "G₀W₀'s_level_above_its_valence_band_eV": 0.26, "as_percent_of_its_gap": 32, "steps": [{"from_charge": 4, "to_charge": 3, "G₀W₀'s_level_with_the_atoms_held_eV": 0.72, "r²SCAN+rVV10's_relaxation_energy_eV": 0.14, "change_in_a_larger_supercell_eV": -0.08}, {"from_charge": 2, "to_charge": 3, "G₀W₀'s_level_with_the_atoms_held_eV": -0.25, "r²SCAN+rVV10's_relaxation_energy_eV": 0.25, "change_in_a_larger_supercell_eV": 0.01}]}}}}, "HSE06": {"method": {"name": "HSE06 supercell at one k-point, with the atoms relaxed from where r²SCAN+rVV10 left them after a search in PBEsol, and corrected for its size, with r²SCAN+rVV10's changes of energy in a larger supercell of 95 atoms at four k-points", "program": "Our DFT code, after the semilocal runs in VASP 6.6.1, with our own scripts for the search, the relaxations and the size correction", "known_error": "As it's run here, against 9 measured levels of interstitials (all in Si or Ge), this method was 0.13 eV off on average, or 12% of the gap (28% at worst), where guessing mid-gap is 26% off. Any that it didn't find in the gap (2) count as at its edge. That missed our pass mark, since it lacked over a fifth of the levels. It gave no value for 1 more. For impurities of all sorts it missed our pass mark in Ge, since it lacked over a fifth of the levels and it often mistook the change from one guest to another: 30 levels were 24% of the gap off on average, and mostly too high. The tests of the method as it's run here weren't blind: the calculation, and our rules for which values count, were refined after results on those cases had been seen, though nothing was fitted to them."}, "values": {"host_band_gap_eV": 0.86, "stable_charges": [4, 2, 1, 0], "transition_levels": [{"charges": "+4/+2", "above_valence_band_eV": 0.34, "below_conduction_band_eV": 0.52}, {"charges": "+2/+1", "rests_on": "a hydrogen-like model with r²SCAN's band mass", "above_valence_band_eV": 0.86, "below_conduction_band_eV": 0.0, "kind": "shallow donor"}, {"charges": "+1/0", "rests_on": "a hydrogen-like model with r²SCAN's band mass", "above_valence_band_eV": 0.86, "below_conduction_band_eV": 0.0, "kind": "shallow donor"}]}}, "DD-RSH-CAM": {"method": {"name": "DD-RSH-CAM supercell at one k-point, with the atoms relaxed from where r²SCAN+rVV10 left them after a search in PBEsol, and corrected for its size, with r²SCAN+rVV10's changes of energy in a larger supercell of 95 atoms at four k-points", "program": "Our DFT code, after the semilocal runs in VASP 6.6.1, with our own scripts for the search, the relaxations and the size correction", "known_error": "As it's run here, against 9 measured levels of interstitials (all in Si or Ge), this method was 0.23 eV off on average, or 20% of the gap (54% at worst), and mostly too high, where guessing mid-gap is 26% off. Any that it didn't find in the gap (2) count as at its edge. That missed our pass mark, since it lacked over a fifth of the levels. It gave no value for 1 more. For impurities of all sorts it missed our pass mark in Ge, since it lacked over a fifth of the levels and it often mistook the change from one guest to another: 30 levels were 23% of the gap off on average, and mostly too high. The tests of the method as it's run here weren't blind: the calculation, and our rules for which values count, were refined after results on those cases had been seen, though nothing was fitted to them."}, "values": {"host_band_gap_eV": 0.7, "stable_charges": [4, 2, 1, 0], "transition_levels": [{"charges": "+4/+2", "above_valence_band_eV": 0.2, "below_conduction_band_eV": 0.5}, {"charges": "+2/+1", "rests_on": "a hydrogen-like model with r²SCAN's band mass", "above_valence_band_eV": 0.7, "below_conduction_band_eV": 0.0, "kind": "shallow donor"}, {"charges": "+1/0", "rests_on": "a hydrogen-like model with r²SCAN's band mass", "above_valence_band_eV": 0.7, "below_conduction_band_eV": 0.0, "kind": "shallow donor"}]}}}, "agreement": "The functionals r²SCAN+rVV10, HSE06 and DD-RSH-CAM agree that this defect can turn positive (a donor level), and that it is stable at a charge of +4, +2, +1 and 0. A level counts here however deep it is, and needn't dope the crystal. Of the levels that can be compared, (+4/+2) differs most: r²SCAN+rVV10, HSE06 and DD-RSH-CAM put it 38%, 40% and 29% of the way up their gaps, and differ by 11% of the gap. These results aren't independent: the hybrids start from r²SCAN+rVV10's structures and spins, or from each other's, and try no other charge, and r²SCAN+rVV10 takes HSE06's band edges.", "formation_energy_from_the_elements_in_mid_gap": {"about": "The guest comes from its element at 0 K, and any atom that it replaces returns to its own, so no compound limits their chemical potentials. The Fermi level is in the middle of HSE06's gap, and each method has its own lowest charge there. The elements have r²SCAN's structures and magnetic orders in each method, but for weak moments and moves worth under 0.05 eV, and any change that r²SCAN found in a larger supercell is added in each. Unless it's noted otherwise, the r²SCAN and rev-vdW-DF2 values are VASP's, shifted by our DFT code's difference from it on single points in r²SCAN. The HSE06 value comes from the same code and supercells as its levels, with no dispersion forces. The rev-vdW-DF2 value comes from single points in VASP on r²SCAN's structures and spins, at each charge within 0.5 eV of the lowest in r²SCAN. HSE06's and rev-vdW-DF2's formation energies haven't been checked against measurements.", "r²SCAN+rVV10": {"program": "VASP, shifted towards our DFT code", "charge": 2, "energy_eV": 1.38}, "HSE06": {"program": "our DFT code", "charge": 2, "energy_eV": 1.26, "by_charge_with_fermi_level_at_valence_band_top_eV": {"+4": -0.28, "+2": 0.4}}, "rev-vdW-DF2": {"program": "VASP, shifted towards our DFT code", "charge": 2, "energy_eV": 1.39}, "agreement": {"on_the_sign": "they agree", "spread_eV": 0.13, "spread_as_percent_of_the_mean_size": 10}}, "explaining_quantities": {"about": "These are for the first supercell, and the charges that came out stable, except those whose energy is only an estimate. Each functional relaxes from the last one's structure, and stops once it's predicted to gain under 8 meV more (16 in r²SCAN, after its first step), so distances may be a few hundredths of an Å off its own minimum, or still the last one's. One k-point can split bonds that should be equal, by as much as 6% for a soft centre in a narrow gap, and so a splitting of that size doesn't show a real distortion. A guest's move off its site may be false too. Orbitals are Kohn–Sham ones at the supercell's one k-point, which misses the band edges, and count from that functional's own valence-band top with no correction for the cell's charge, so they aren't transition levels. The nearest atoms needn't all be bonded.", "host_band_edges_on_r²SCAN+rVV10's_structure_with_the_mean_potentials_aligned": {"r²SCAN+rVV10": {"valence_band_top_eV": 0.0, "conduction_band_bottom_eV": 0.66}, "HSE06": {"valence_band_top_eV": -0.18, "conduction_band_bottom_eV": 0.66}}, "host_static_permittivity_in_r²SCAN_principal_values": [23.5, 102.9, 102.9], "r²SCAN+rVV10": {"moments_and_shares": "within VASP's atomic spheres", "by_charge": {"+4": {"nearest_atoms_Å": {"Te": [2.51, 2.53, 2.54, 2.55]}, "largest_move_of_a_host_atom_Å": 0.42, "the_cell's_moment_μB": 0, "highest_filled_orbital": {"eV": -0.35, "percent_on_the_guest": 0}, "lowest_empty_orbital": {"eV": 0.61, "percent_on_the_guest": 11}}, "+2": {"nearest_atoms_Å": {"Te": [2.56, 2.59, 2.59], "Bi": [2.76]}, "largest_move_of_a_host_atom_Å": 1.81, "the_cell's_moment_μB": 0, "highest_filled_orbital": {"eV": -0.21, "percent_on_the_guest": 1}, "lowest_empty_orbital": {"eV": 0.98, "percent_on_the_guest": 8}}}}, "HSE06": {"moments_and_shares": "Hirshfeld's and Voronoi's, in our DFT code", "by_charge": {"+4": {"nearest_atoms_Å": {"Te": [2.51, 2.51, 2.52, 2.54]}, "largest_move_of_a_host_atom_Å": 0.38, "the_cell's_moment_μB": 0, "highest_filled_orbital": {"eV": -0.34, "percent_on_the_guest": 0}, "lowest_empty_orbital": {"eV": 0.97, "percent_on_the_guest": 8}}, "+2": {"nearest_atoms_Å": {"Te": [2.55, 2.57, 2.58], "Bi": [2.74]}, "largest_move_of_a_host_atom_Å": 1.8, "the_cell's_moment_μB": 0, "highest_filled_orbital": {"eV": -0.19, "percent_on_the_guest": 1}, "lowest_empty_orbital": {"eV": 1.32, "percent_on_the_guest": 6}}}}, "DD-RSH-CAM": {"moments_and_shares": "Hirshfeld's and Voronoi's, in our DFT code", "by_charge": {"+4": {"nearest_atoms_Å": {"Te": [2.51, 2.52, 2.53, 2.55]}, "largest_move_of_a_host_atom_Å": 0.42, "the_cell's_moment_μB": 0, "highest_filled_orbital": {"eV": -0.37, "percent_on_the_guest": 0}, "lowest_empty_orbital": {"eV": 0.73, "percent_on_the_guest": 9}}, "+2": {"nearest_atoms_Å": {"Te": [2.56, 2.58, 2.59], "Bi": [2.76]}, "largest_move_of_a_host_atom_Å": 1.82, "the_cell's_moment_μB": 0, "highest_filled_orbital": {"eV": -0.23, "percent_on_the_guest": 1}, "lowest_empty_orbital": {"eV": 1.09, "percent_on_the_guest": 6}}}}}, "structure": {"host": {"relaxed_in": "r²SCAN+rVV10", "relaxed_by": "our DFT code", "cell": {"a": 4.395, "c": 31.38}, "sites": [["Bi", "6c", 0, 0, 0.3984], ["Te", "3a", 0, 0, 0], ["Te", "6c", 0, 0, 0.2137]], "starting_structure": "a measured one from the Crystallography Open Database"}, "defect_in_r²SCAN+rVV10": {"supercell_vectors_Å": [[-10.987, 3.806, 0.0], [-2.197, 6.344, -10.46], [-2.197, -8.881, -10.46]], "the_16_nearest_atoms_from_the_guest_by_charge_Å": {"+4": [["Te", 0.0, 0.01, 2.51], ["Te", -0.09, -2.44, -0.65], ["Te", 2.11, 1.17, -0.78], ["Te", -2.12, 1.21, -0.75], ["Bi", 2.15, -1.44, -2.62], ["Bi", -2.33, -1.25, -2.63], ["Bi", 0.01, 2.64, -2.66], ["Te", -0.01, 0.0, -4.59], ["Bi", -2.41, -1.39, 3.88], ["Bi", 2.41, -1.43, 3.89], ["Bi", 0.09, 2.84, 3.87], ["Te", 2.21, -3.78, 2.04], ["Te", -4.38, 0.04, 2.09], ["Te", -2.23, -3.8, 2.1], ["Te", -2.13, 3.89, 2.07], ["Te", 4.45, 0.01, 2.1]], "+2": [["Te", 0.06, 2.37, 0.96], ["Te", 2.04, -1.25, 0.99], ["Te", -2.09, -1.19, 0.96], ["Bi", 0.03, 0.02, -2.76], ["Bi", -2.18, 1.29, 3.17], ["Bi", 2.21, 1.21, 3.23], ["Te", -2.57, 1.52, -2.82], ["Te", 2.61, 1.56, -2.77], ["Bi", -0.07, -2.59, 3.21], ["Te", -0.05, -2.98, -2.89], ["Bi", 4.44, 0.0, -0.92], ["Bi", -2.2, 3.86, -0.94], ["Bi", 2.13, -3.89, -0.99], ["Bi", -4.49, 0.03, -0.97], ["Bi", -2.26, -3.9, -1.02], ["Bi", 2.28, 3.92, -0.96]]}}}, "notes": {"on all the methods": ["Charges from +4 to −2 were calculated, in a supercell of 50 atoms whose images lie 11.6 Å apart. There, at one mean-value k-point, away from Γ, VASP relaxed 250 defect structures with PBEsol, and then, with r²SCAN+rVV10, the best at each charge that the defect held. A relaxation stops, often at its first step in the second functional, once it is predicted to gain under 4 meV more in the first or 8 meV in the second (16 after its first step), and that gain is counted. One that runs out of steps may have up to 50 meV left. The size correction (after Kumagai and Oba) uses a static permittivity of 23 to 103 by axis. Of the structures in PBEsol, 168 began from random places, at charges of +4, +3, +2, +1, 0, −1 and −2, and one of these came to no usable end. An earlier best structure at each such charge was also relaxed further in PBEsol, towards a tolerance of 0.2 meV. Where PBEsol left other forms near the best there, the lowest few were relaxed in r²SCAN+rVV10 too. Last, eleven in PBEsol began from the best structure of a nearby charge. That stage, with its finds carried to nearby charges, lowered the first supercell's own state by 0.11 eV at +1, 0.22 eV at −1 and 0.08 eV at −2. Since the first supercell's size can decide between close structures, one more of them, at a charge of +2, was relaxed in r²SCAN+rVV10 in a larger one too. So was one that came of relaxing a winner's structure at a nearby charge in the first supercell, at a charge of 0. For the charge +2 such a structure lies 0.16 eV (19% of HSE06's gap) below the earlier choice there, and 0.07 eV below it in the first supercell. It takes that one's place in both cells. A structure that was replaced didn't go on to the hybrids, in which it could be the lower.", "Only its likeliest places and some random ones were calculated, so a lower one may have been missed.", "A guest that takes a host atom's site, and leaves that atom between the others, can count as this defect too, but the search often misses such forms. The values aren't compared with those of the two as separate defects, which may cost less.", "Only the nearest neighbours are listed, so longer bonds may be left out.", "Every value leaves out spin–orbit coupling, which in r²SCAN+rVV10 narrows the host's gap by 0.60 eV (88%).", "The host was relaxed with its symmetry kept. On a coarser k-mesh that both codes took, VASP's gap with the supercell's PAW files differs from our DFT code's in HSE06 by −0.060 eV (−7.1%), and in DD-RSH-CAM by −0.023 eV (−3.4%). The conduction-band bottom is set by our DFT code's gap, so depths below it from VASP's cells would change by as much against VASP's own.", "DD-RSH-CAM's share of exact exchange comes from the electronic permittivity in r²SCAN, and wasn't made self-consistent. Fitted to the screening in the random-phase approximation on r²SCAN's bands, its inverse range is 1.16 Å⁻¹.", "Spin–orbit coupling closes the host's gap in r²SCAN, or nearly does, and may invert its bands, so that gap's change may understate how far the edges move.", "The search can still miss a lower structure. In 91 settled defects of a random sample, twelve further random starting structures at each charge that they held lowered the least energy at some Fermi level by over 0.1 eV in 11, in r²SCAN's first supercell. The median of those falls was 0.4 eV (17% of the gap), and the largest 1.9 eV. Counting unstable charges too, 27 of 424 states fell by over 0.1 eV. This record's search had one more round than was tested there, and how often that still misses a structure wasn't measured.", "At a charge of +1, −1 and −2, the search's last stage replaced its earlier state, for a gain of under 0.5 eV. That earlier state could still be the lower in a larger supercell or a hybrid.", "To scale any error here, 0.1 eV is 12% of this crystal's gap in HSE06. The tests and other runs of ours that the methods' notes cite mostly used earlier builds of the programs."], "on r²SCAN+rVV10": ["Aligned by the mean electrostatic potential, HSE06's valence-band top lies 0.18 eV below r²SCAN+rVV10's, and its conduction-band bottom level with r²SCAN+rVV10's, whose gap is 0.66 eV with the supercell's settings. Unless it is said below, a deep level stays put while those edges move, so its depth changes by that edge's shift.", "With r²SCAN+rVV10, VASP also relaxed the states that are stable or nearly so in a larger supercell, of 95 atoms whose images lie 15.2 Å apart, and corrected them likewise. That changed their energies by −0.05 eV at +4, −0.13 eV at +3, −0.11 eV at +2, −0.14 eV at +1, −0.09 eV at 0, −0.03 eV at −1 and −0.09 eV at −2. In that cell they and the perfect crystal were last relaxed with four k-points in place of one, which by itself changed their energies by up to 0.32 eV, except that a state with a trapped or a widely spread carrier kept one, and takes that change from a state without it. The results include those changes, while the structures and the relaxation that follows a capture are the first cell's. Any other charge takes the change of the nearest one that was repeated, or of that one's earlier structure where the larger cell chose another. Counting from the valence-band top, and with the structures that the larger cell chose, the first cell alone gave (+4/+2) at 0.35 eV; (+2/+1) shallow, under 0.01 eV from the conduction-band bottom by a hydrogen-like model; (+1/0) shallow, under 0.01 eV from the conduction-band bottom by a hydrogen-like model. A still larger cell might move the formation energy by up to as much again, either way.", "The level (+4/+2) takes more than one electron at once (negative U), and there the charge +3 lies 0.17 eV higher. The level (+2/+1) is shallow: no deeper state of its electron was found by a search that began in PBEsol, and a hydrogen-like model with a calculated band mass of 0.18 free-electron masses binds it by under 0.01 eV. The level (+1/0) is shallow: no deeper state of its electron was found by a search that began in PBEsol, and a hydrogen-like model with a calculated band mass of 0.18 free-electron masses binds it by under 0.01 eV.", "At a charge of +2, it has 3 Te at 2.56 to 2.59 Å and 1 Bi at 2.76 Å, and one Bi atom has moved 1.8 Å away from it. At a charge of +4, it has 4 Te at 2.51 to 2.55 Å.", "At a charge of 0 it or the atoms near it can rearrange, but the best such structure that was found misses being stable by 0.21 eV where it comes nearest: it has 5 Te at 2.66 to 3.15 Å and 1 Bi at 2.80 Å, and one Te atom has moved 0.7 Å away from it.", "At a charge of +3 the defect can capture a hole from the valence-band top, which frees 0.49 eV. The atoms then move, by 3.3 amu^½ Å in mass-weighted distance, and give 0.21 eV to phonons, so the emission peaks at 0.28 eV. Of that relaxation, 0.06 eV is the correction for the cell's size, mostly for the ions' polarisation beyond it. The motion and its forces are only those within the cell. By the forces that set off that motion, the phonons' mean energy is 14 meV, and so the Huang–Rhys factor is 15. That makes the band 0.13 eV wide at half its height in the cold, and 0.25 eV at 300 K. The two states' parabolas cross 0.09 eV up, which is the classical barrier to capture without light. Any error in HSE06's gap passes into these energies. This capture is at the level (+4/+3), 0.49 eV above the valence-band top and 0.35 eV below the conduction-band bottom. That isn't among the levels above, since the state at a charge of +3 misses being stable by 0.17 eV where it comes nearest. In that state, with one unpaired electron and 42% of the atoms' spin on one Si, two Bi and one Te, it has 4 Te at 2.53 to 2.62 Å. Stiff modes rule the phonons' mean energy, so the Huang–Rhys factor is a lower bound. In our tests of an earlier version of this method in GaN, emission peaks were 0.15 to 0.9 eV too low, or 4 to 26% of its gap.", "With the Fermi level at the valence-band top, the formation energy is 3.45 eV at a charge of −1 and 4.36 eV at −2. By these runs those charges are never stable, and in a larger cell the defect may not keep them.", "With the Fermi level less than 0.03 eV above the valence-band top its energy is below zero, so it would form until it had pushed the Fermi level back.", "The chemical potentials rest on energies at 0 K in r²SCAN+rVV10, by our DFT code, of the elements, the host and any competing phases, each relaxed within its symmetry and searched for lower magnetic states in small cells. Those phases were picked from lists of known and predicted crystals by earlier calculations and learned potentials' estimates, so one may have been missed. Unmeasured cells that seem to be only the host with a little of the guest weren't counted."], "on HSE06": ["Our DFT code then relaxed the perfect cell and nine of the defect's structures in HSE06, on the same lattice but without dispersion forces. The perfect cell's atoms moved by up to 0.03 Å, which gained 0.03 eV, and the defect's structures were given the same moves beforehand. The valence-band top and the gap of 0.86 eV are HSE06's by our DFT code for the crystal's own cell, whose atoms were relaxed likewise, but on a k-mesh and with its symmetry kept. That widened the gap by 0.02 eV.", "At each structure's end our DFT code searched for a lower electronic state, with the net spin free. The atoms were held in that search, so it can miss a state that is lower only once they have moved. For the states that count it found none more than 0.03 eV lower.", "With r²SCAN+rVV10, VASP also relaxed the states that are stable or nearly so in a larger supercell, of 95 atoms whose images lie 15.2 Å apart, and corrected them likewise. That changed their energies by −0.05 eV at +4, −0.13 eV at +3, −0.11 eV at +2, −0.14 eV at +1, −0.09 eV at 0, −0.03 eV at −1 and −0.09 eV at −2. In that cell they and the perfect crystal were last relaxed with four k-points in place of one, which by itself changed their energies by up to 0.32 eV, except that a state with a trapped or a widely spread carrier kept one, and takes that change from a state without it. HSE06 wasn't run in that cell, and its energies at those charges are given the same changes. Any other charge takes the change of the nearest one that was repeated, or of that one's earlier structure where the larger cell chose another.", "As the Fermi level rises through the gap, the defect's charge goes from +4 to +2, then +1, then 0. (+4/+2) lies 0.34 eV above the valence-band top and 0.52 eV below the conduction-band bottom. It takes more than one electron at once (negative U), and there the charge +3 lies 0.25 eV higher. (+2/+1) is shallow: no deeper state of its electron was found, and a hydrogen-like model with a calculated band mass of 0.18 free-electron masses binds it by under 0.01 eV. (+1/0) is shallow: no deeper state of its electron was found, and a hydrogen-like model with a calculated band mass of 0.18 free-electron masses binds it by under 0.01 eV. No negative state was found to be stable in the gap (though the crossing (+2/−1) lies only 0.15 eV inside the conduction band).", "Counting from the valence-band top, the study from r²SCAN+rVV10's energies, in HSE06's gap of 0.84 eV on r²SCAN's structure, has (+4/+2) at 0.32 eV; (+2/+1) shallow, under 0.01 eV from the conduction-band bottom by a hydrogen-like model; (+1/0) shallow, under 0.01 eV from the conduction-band bottom by a hydrogen-like model.", "At a charge of +2, it has 3 Te at 2.55 to 2.58 Å and 1 Bi at 2.74 Å, and one Bi atom has moved 1.8 Å away from it. At a charge of +4, it has 4 Te at 2.51 to 2.54 Å.", "At a charge of 0 it can rearrange, but the best such structure that was found misses being stable by 0.29 eV where it comes nearest: it has 5 Te at 2.64 to 3.17 Å and 1 Bi at 2.78 Å, and one Te atom has moved 0.8 Å away from it.", "The defect's own relaxation in HSE06 gained 0.04 eV at +4, 0.03 eV at +3, 0.02 eV at +2, 0.02 eV at +1, 0.03 eV at 0, 0.04 eV at −1 and 0.03 eV at −2.", "The following capture's numbers are only for information, and aren't settled, since one of its two states isn't counted as stable. At a charge of +3 the defect can capture a hole from the valence-band top, which frees 0.59 eV. The atoms then move, by 3.5 amu^½ Å in mass-weighted distance, and give 0.25 eV to phonons, so the emission peaks at 0.34 eV. Of that relaxation, 0.06 eV is the correction for the cell's size, mostly for the ions' polarisation beyond it. The motion and its forces are only those within the cell. By the forces that set off that motion, the phonons' mean energy is 14 meV, and so the Huang–Rhys factor is 17. That makes the band 0.14 eV wide at half its height in the cold, and 0.27 eV at 300 K. The two states' parabolas cross 0.12 eV up, which is the classical barrier to capture without light. Any error in HSE06's gap passes into these energies. This capture is at the level (+4/+3), 0.59 eV above the valence-band top and 0.27 eV below the conduction-band bottom. That isn't among the levels above, since the state at a charge of +3 misses being stable by 0.25 eV where it comes nearest. In that state, with one unpaired electron and 47% of the atoms' spin on one Si, two Bi and three Te, it has 4 Te at 2.53 to 2.61 Å.", "A shallow level's depth isn't the hybrid's own, since the model takes the mass and permittivity that the study in r²SCAN used."], "on DD-RSH-CAM": ["Our DFT code then relaxed the perfect cell and nine of the defect's structures in DD-RSH-CAM, on the same lattice but without dispersion forces. The perfect cell's atoms hardly moved. The valence-band top and the gap of 0.70 eV are DD-RSH-CAM's by our DFT code for the crystal's own cell, whose atoms were relaxed likewise, but on a k-mesh and with its symmetry kept. That hardly changed the gap. DD-RSH-CAM's share of exact exchange falls from 100% at short range to 4% at long range, which is the inverse of the crystal's electronic permittivity, and is half way between at 0.4 Å.", "At each structure's end our DFT code searched for a lower electronic state, with the net spin free. The atoms were held in that search, so it can miss a state that is lower only once they have moved. For the states that count it found none more than 0.03 eV lower.", "With r²SCAN+rVV10, VASP also relaxed the states that are stable or nearly so in a larger supercell, of 95 atoms whose images lie 15.2 Å apart, and corrected them likewise. That changed their energies by −0.05 eV at +4, −0.13 eV at +3, −0.11 eV at +2, −0.14 eV at +1, −0.09 eV at 0, −0.03 eV at −1 and −0.09 eV at −2. In that cell they and the perfect crystal were last relaxed with four k-points in place of one, which by itself changed their energies by up to 0.32 eV, except that a state with a trapped or a widely spread carrier kept one, and takes that change from a state without it. DD-RSH-CAM wasn't run in that cell, and its energies at those charges are given the same changes. Any other charge takes the change of the nearest one that was repeated, or of that one's earlier structure where the larger cell chose another.", "As the Fermi level rises through the gap, the defect's charge goes from +4 to +2, then +1, then 0. (+4/+2) lies 0.20 eV above the valence-band top and 0.50 eV below the conduction-band bottom. It takes more than one electron at once (negative U), and there the charge +3 lies 0.18 eV higher. (+2/+1) is shallow: no deeper state of its electron was found, and a hydrogen-like model with a calculated band mass of 0.18 free-electron masses binds it by under 0.01 eV. (+1/0) is shallow: no deeper state of its electron was found, and a hydrogen-like model with a calculated band mass of 0.18 free-electron masses binds it by under 0.01 eV. No negative state was found to be stable in the gap (though the crossing (+2/−1) lies only 0.16 eV inside the conduction band).", "Counting from the valence-band top, the study from r²SCAN+rVV10's energies, in HSE06's gap of 0.8 eV, has (+4/+2) at 0.32 eV; (+2/+1) shallow, under 0.01 eV from the conduction-band bottom by a hydrogen-like model; (+1/0) shallow, under 0.01 eV from the conduction-band bottom by a hydrogen-like model. That puts (+4/+2) 0.53 eV below HSE06's conduction-band bottom.", "At a charge of +2, it has 3 Te at 2.56 to 2.59 Å and 1 Bi at 2.76 Å, and one Bi atom has moved 1.8 Å away from it. At a charge of +4, it has 4 Te at 2.51 to 2.55 Å.", "At a charge of 0 it can rearrange, but the best such structure that was found misses being stable by 0.22 eV where it comes nearest: it has 5 Te at 2.64 to 3.16 Å and 1 Bi at 2.79 Å, and one Te atom has moved 0.8 Å away from it.", "The defect's own relaxation in DD-RSH-CAM gained 0.01 eV at +4, 0.01 eV at +3, 0.01 eV at +2, 0.01 eV at +1, 0.01 eV at 0, 0.01 eV at −1 and 0.01 eV at −2.", "The following capture's numbers are only for information, and aren't settled, since one of its two states isn't counted as stable. At a charge of +3 the defect can capture a hole from the valence-band top, which frees 0.37 eV. The atoms then move, by 3.4 amu^½ Å in mass-weighted distance, and give 0.21 eV to phonons, so the emission peaks at 0.16 eV. Of that relaxation, 0.05 eV is the correction for the cell's size, mostly for the ions' polarisation beyond it. The motion and its forces are only those within the cell. By the forces that set off that motion, the phonons' mean energy is 14 meV, and so the Huang–Rhys factor is 15. That makes the band 0.13 eV wide at half its height in the cold, and 0.25 eV at 300 K. The two states' parabolas cross 0.03 eV up, which is the classical barrier to capture without light. Any error in DD-RSH-CAM's gap passes into these energies. This capture is at the level (+4/+3), 0.37 eV above the valence-band top and 0.32 eV below the conduction-band bottom. That isn't among the levels above, since the state at a charge of +3 misses being stable by 0.18 eV where it comes nearest. In that state, with one unpaired electron and 46% of the atoms' spin on one Si, three Te and two Bi, it has 4 Te at 2.52 to 2.61 Å.", "That near the valence-band top, and at so high a charge, (+4/+2) may not lie in the gap at all, given the error of the correction for the cell's size.", "A shallow level's depth isn't the hybrid's own, since the model takes the mass and permittivity that the study in r²SCAN used."]}, "run_times": ["HSE06 single point, with a search for lower states, in our DFT code, 2 runs (50 to 51 atoms): 195 to 277 s each on 8 vCPUs (AMD EPYC, Intel Xeon).", "HSE06 relaxation, with a search for lower states, in our DFT code (50 atoms): 16 s on one H200.", "HSE06 band edges of the host in our DFT code, 2 runs (5 atoms): 8 to 13 s each on 16 vCPUs (AMD EPYC, Intel Xeon).", "HSE06 relaxation of the host's own cell in our DFT code (5 atoms): 56 s on 8 vCPUs (Intel Xeon).", "HSE06 relaxation, with a search for lower states, in our DFT code, 9 runs (51 atoms): 294 to 2,817 s each on 8 vCPUs (AMD EPYC, Intel Xeon).", "DD-RSH-CAM single point, with a search for lower states, in our DFT code, 2 runs (50 to 51 atoms): 180 to 228 s each on 8 vCPUs (AMD EPYC, Intel Xeon).", "DD-RSH-CAM relaxation, with a search for lower states, in our DFT code, 10 runs (50 to 51 atoms): 136 to 1,907 s each on 8 vCPUs (AMD EPYC, Intel Xeon).", "DD-RSH-CAM band edges of the host in our DFT code (5 atoms): 8 s on 16 vCPUs (AMD EPYC).", "DD-RSH-CAM relaxation of the host's own cell in our DFT code (5 atoms): 15 s on 8 vCPUs (AMD EPYC).", "HSE06 single point of a reference in our DFT code (2 atoms): 7 s on 8 vCPUs (AMD EPYC).", "r²SCAN+rVV10 single point, with a search for lower states, in our DFT code, 3 runs (50 to 51 atoms): 40 to 171 s each on 8 vCPUs (AMD EPYC, Intel Xeon).", "r²SCAN+rVV10 single point of a reference in our DFT code (2 atoms): 7 s on 8 vCPUs (Intel Xeon).", "G₀W₀ of the host in our DFT code (5 atoms): 32 s on 16 vCPUs (Intel Xeon).", "G₀W₀ of a doped supercell in our DFT code, 2 runs (51 atoms): 93 to 239 s each on 16 vCPUs (AMD EPYC, Intel Xeon)."]}